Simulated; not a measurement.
{"formula": "Ba4SiP4", "space_group": "P-43n", "property": "pair of antisites", "of": {"defect": "Ba and Si on each other's sites", "ends_as": "another defect, in which an exchanged atom lies far from the site that it was given", "charge": 0}, "method": {"name": "r²SCAN+rVV10 supercell, relaxed in a fixed cell", "program": "dft", "known_error": "It wasn't checked against measurement; in our tests larger cells changed it by up to 0.52 eV, and may change it by more where the two atoms aren't neighbours or leave their sites."}, "notes": ["Two nearby atoms of unlike elements, from among Ba and Si, were exchanged in a supercell of 72 atoms that repeats every 13.0 Å, and all atoms were relaxed in the fixed cell.", "Only the neutral defect was calculated, though in a crystal with a gap a charged one may cost less.", "An element's sites are numbered in the order in which the structure lists them.", "The remaining notes are on the crystal's structure and ground state.", "The gap in r²SCAN+rVV10 is typically 20 to 30% too narrow, by our tests."], "structure": {"cell": {"a": 13.02}, "sites": [["Ba", "8e", 0.1462, 0.1462, 0.1462], ["Ba", "24i", 0.093, 0.3538, 0.8668], ["Si", "2a", 0, 0, 0], ["Si", "6c", 0.25, 0.5, 0], ["P", "8e", 0.3984, 0.3984, 0.3984], ["P", "24i", 0.101, 0.3462, 0.6086]], "relaxed_in": "r²SCAN+rVV10", "starting_structure": "a calculated one from the Materials Project"}, "values": {"energy_to_exchange_two_nearby_atoms_eV": 4.54}, "ground_state": {"method": "r²SCAN+rVV10", "program": "dft", "energy_above_hull_meV_per_atom": 0, "magnetic_order": "none"}, "notes_on_the_results": {"notes": ["The cheapest pair that stays exchanged is Ba2–Si2 (5.11 Å), whose exchange takes 4.54 eV.", "The exchanged Si ends 1.2 Å from the site that it was given, so the energy is that of what the swap turns into, and not of a plain pair of antisites. The distances that shorten by 0.4 Å or more, to under 3.6 Å, are 1 P–Si from 3.36 to 2.21 Å, 3 P–Si from 3.30 to 2.36 Å, 1 P–P from 3.86 to 3.34 Å and 1 P–P from 5.00 to 3.50 Å. In all, 3 Ba, 1 Si and 2 P move by 0.7 to 1.8 Å.", "The crystal's gap in r²SCAN+rVV10 is 1.31 eV, and the swap leaves no level deep in it, and no free electrons or holes.", "A learned potential (PET-OMat) gave DFT its first guesses. It also pushed the atoms around this pair to look for other minima, and the lowest that it reached in that way led DFT to the form that counts. Also relaxed: Ba2–Si2 (5.16 Å) from a pushed guess, 0.22 eV higher; Ba1–Si2 (5.16 Å), 0.36 eV higher; Ba2–Si2 (5.11 Å) from its first guess, 0.43 eV higher; Ba2–Si2 (5.16 Å) from its first guess, 0.49 eV higher; Ba2–Si1 (5.07 Å), 0.67 eV higher. Ba2–Si2 (3.29 Å) and Ba1–Si1 (3.30 Å) don't count, since on relaxing one of the two atoms goes back to its own site. But the exchange of Ba2–Si2 (3.29 Å) then leaves another defect, with an atom of Si 3.9 Å from the nearest Si site. That takes only about 4.1 eV, on the relaxation's k-points and with no further check, so the crystal may disorder more easily than its swap suggests. A further pair was relaxed only with that potential, which puts Ba1–Si1 (7.98 Å) higher, though it can misrank them."]}, "run_times": {"this_property": ["The learned potential PET-OMat, relaxations of a supercell with an antisite pair, 2 runs (72 atoms): 58 s (3 defect positions) and 60 s (4 defect positions) on 16 vCPUs.", "r²SCAN+rVV10 relaxation in a fixed cell, 10 runs (72 atoms, 4 k-points): from 25 s (5 steps) to 1.8 min (17 steps) on 16 vCPUs, summing to 8.8 min.", "r²SCAN+rVV10 single point, 20 runs (72 atoms): from 11 s (4 k-points) to 81 s (4 k-points, spin-polarised) on 16 vCPUs, summing to 15 min.", "Together these used 6.9 vCPU-hours.", "Its runs, timed or not, include those on the perfect crystal."]}}